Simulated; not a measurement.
{"formula": "Zn4InAs3", "space_group": "R-3m", "property": "Seebeck coefficient against doping and temperature", "of": {"carriers": "holes"}, "method": {"name": "Boltzmann equation at a constant relaxation time, on r²SCAN's bands with spin–orbit coupling", "program": "The DFT code and BoltzTraP2 26.3.1", "known_error": "In our tests on six undoped semimetals at 300 K, it had the wrong sign in four, and missed the measured coefficients by 9 to 177 μV/K. In later tests with the DFT code on ScAs and WSi₂, whose bands overlap by over 1 eV, it had the right signs, and missed their small coefficients by up to 7 μV/K. Our only test on a doped crystal whose bands overlap by over 0.1 eV in r²SCAN was Cu₃SbSe₄, which is really a semiconductor, and there it missed measured coefficients by up to 340 μV/K. Our checks add no k-points between the lines that a note describes, so a value can occasionally be off by several times what they show, above all where many bands cross near an edge, as in a supercell."}, "notes": ["Each mass is that of one parabolic band with as many holes and the same conductivity or Seebeck coefficient. Those are of the holes alone, and count the undoped crystal's own among them.", "The values without an axis are for grains of all orientations side by side.", "While one sign of carrier conducts, the coefficient depends on how the relaxation time changes with energy, and not on its length. The second set of values has scattering in proportion to the density of states, which in doped crystals missed measurements by more, nearly always falling short, and sometimes had the wrong sign. Among undoped semimetals it had the measured sign in CoSi, NbP, NbAs, TaAs and ScAs, but on r²SCAN's bands not in Fe₂VAl.", "Doping only moves the Fermi level in the static crystal's bands, which is crude at 10²¹ per cm³. Phonon drag and polarons are left out, and whether the crystal can be so doped or so heated isn't calculated."], "caution": "Some of these results are doubtful; see the notes after them.", "values": {"net_doping_per_cm3": [1e+18, 1e+19, 1e+20, 1e+21], "seebeck_coefficient_microvolt_per_K": {"300 K": [-6, -6, -5, 0], "600 K": [-12, -11, -10, 1], "900 K": [-17, -17, -15, 3]}, "seebeck_coefficient_with_scattering_by_density_of_states_microvolt_per_K": {"300 K": [-3, -3, -3, -5], "600 K": [-6, -6, -6, -8], "900 K": [-9, -9, -9, -11]}, "seebeck_coefficient_by_axis_microvolt_per_K": {"a": {"300 K": [-8, -8, -7, 1], "600 K": [-16, -16, -14, 3], "900 K": [-24, -24, -21, 5]}, "c": {"300 K": [-4, -4, -3, 0], "600 K": [-7, -7, -7, 0], "900 K": [-10, -10, -9, 0]}}, "conductivity_over_relaxation_time_1e18_per_ohm_m_s": {"300 K": [120, 120, 120, 110], "600 K": [120, 120, 120, 110], "900 K": [120, 120, 120, 110]}, "conductivity_over_relaxation_time_by_axis_1e18_per_ohm_m_s": {"a": {"300 K": [86, 86, 85, 78], "600 K": [88, 88, 86, 80], "900 K": [91, 91, 90, 84]}, "c": {"300 K": [180, 180, 180, 170], "600 K": [180, 180, 180, 170], "900 K": [180, 180, 180, 180]}}, "undoped_seebeck_coefficient_microvolt_per_K": {"300 K": -6, "600 K": -12, "900 K": -17}, "undoped_seebeck_coefficient_with_scattering_by_density_of_states_microvolt_per_K": {"300 K": -3, "600 K": -6, "900 K": -9}, "undoped_seebeck_coefficient_by_axis_microvolt_per_K": {"a": {"300 K": -8, "600 K": -16, "900 K": -24}, "c": {"300 K": -4, "600 K": -7, "900 K": -10}}, "undoped_conductivity_over_relaxation_time_1e18_per_ohm_m_s": {"300 K": 120, "600 K": 120, "900 K": 120}, "undoped_conductivity_over_relaxation_time_by_axis_1e18_per_ohm_m_s": {"a": {"300 K": 86, "600 K": 88, "900 K": 91}, "c": {"300 K": 180, "600 K": 180, "900 K": 180}}, "undoped_carriers_of_each_sign_per_cm3": {"300 K": 6.5e+20, "600 K": 6.7e+20, "900 K": 7.1e+20}, "fermi_level_below_the_valence_band_top_eV": {"300 K": [0.54, 0.54, 0.56, 0.74], "600 K": [0.54, 0.54, 0.56, 0.73], "900 K": [0.54, 0.54, 0.56, 0.73]}, "conductivity_mass_in_electron_masses": {"300 K": [0.36, 0.36, 0.36, 0.42], "600 K": [0.36, 0.36, 0.37, 0.43], "900 K": [0.37, 0.37, 0.38, 0.44]}, "seebeck_mass_in_electron_masses": {"300 K": [0.51, 0.51, 0.52, 0.56], "600 K": [0.51, 0.51, 0.52, 0.58], "900 K": [0.52, 0.52, 0.53, 0.61]}, "highest_power_factor_over_relaxation_time_1e10_W_per_m_K2_s": {"300 K": null, "600 K": 0.024, "900 K": 0.076}, "doping_at_that_power_factor_per_cm3": {"300 K": null, "600 K": 1e+21, "900 K": 1e+21}, "seebeck_coefficient_at_that_power_factor_microvolt_per_K": {"300 K": null, "600 K": 1, "900 K": 3}, "overlap_of_these_bands_eV": 1.02}, "structure": {"cell": {"a": 4.139, "c": 34.349}, "sites": [["Zn", "6c", 0, 0, 0.1976], ["Zn", "6c", 0, 0, 0.4141], ["In", "3a", 0, 0, 0], ["As", "3b", 0, 0, 0.5], ["As", "6c", 0, 0, 0.2694]], "relaxed_in": "r²SCAN", "starting_structure": "a calculated one from the Open Quantum Materials Database"}, "ground_state": {"method": "r²SCAN", "program": "dft", "energy_above_hull_meV_per_atom": 93, "magnetic_order": "none"}, "notes_on_the_results": {"notes": ["The undoped crystal's own electrons and holes change the coefficient by 10 μV/K or more up to 10²¹ per cm³ at 300 K, up to 10²¹ at 600 K and up to 10²¹ at 900 K, and the second set's often at heavier doping and lower temperature too. Those values, of which some even have their sign reversed, hang on the overlap, and on giving electrons and holes the same relaxation time. r²SCAN can close a real gap. HSE06 gives these bands no gap.", "The bands have an overlap of 1.02 eV, against an overlap of 0.99 eV without spin–orbit coupling. A narrow gap or an overlap can change much with the method, and these results with it.", "Within 0.3 eV of their top, the valence bands have maxima at a point near k = (0.03, 0.04, 1.49) (one valley). Here k is in the reciprocal axes of the conventional cell. Valleys with a barrier of under 15 meV between them count as one. Where two bands cross, the interpolation can make the crossing look like a valley.", "The sums count the calculated bands' states within 1.2 eV of the band edges, with BoltzTraP2's limit on the Fermi function's argument (fd._FD_XMAX) set to 60. For the second set, our script finds the mean squared velocity at each energy in bins of 0.005 meV, on up to eight randomly shifted k-meshes.", "BoltzTraP2 interpolated the bands from 3,611 k-points that symmetry leaves distinct, and misses further points in and around the overlap by about 1 meV. The crystal's lattice planes lie up to 11.4 Å apart, so each k-point near a band edge was put on a line of 16 across the zone, at right angles to those planes. As a check, the sums were repeated with lines of half as many, and with a Fourier series that is smoother from one line to the next, and on a coarser mesh of the interpolated bands, each time with other random shifts. That changes the given tables of Seebeck coefficients and conductivities by 1% or less, with a coefficient's size taken as at least 86 μV/K and at most 500. Any that it changes by over 5%, or doesn't give, is null, as is an axis's coefficient wherever its conductivity is. So is any mass or power factor that rests on one, or itself changes by over 10%, or whose best doping isn't settled.", "If the real crystal has a gap, even HSE06 may leave it too narrow or closed, since the structure was relaxed without one, which can move the bonds that set it.", "The undoped values hang on the overlap, and the coefficient above all on the assumption that electrons and holes have the same relaxation time.", "The highest power factor is sought among the dopings of 10¹⁷ to 10²¹ per cm³ that give the coefficient the carriers' own sign, and leave the Fermi level within 0.5 eV of the overlap. At 600 and 900 K it is still rising at one of those limits. At 600 and 900 K its coefficient is under 100 μV/K in size, so the carriers' own conduction of heat would leave a poor thermoelectric."]}, "run_times": {"this_property": ["r²SCAN+SOC single point with band energies, 4 runs (8 atoms, 392 k-points): from 29 s (bands at 42 k-points) to 76 s (bands at 269 k-points) on 16 vCPUs (Intel Xeon), summing to 3.9 min.", "r²SCAN+SOC single point with band energies, 12 runs (8 atoms, 392 k-points): from 1.9 min to 5.3 min (both of those: bands at 237 k-points) on 4 vCPUs (Intel Xeon), summing to 44 min.", "BoltzTraP2, band interpolation and Boltzmann transport, 3 runs (8 atoms, 11 bands): from 3.0 min (2,647 irreducible k-points) to 4.8 min (3,611 irreducible k-points) on 16 vCPUs (AMD EPYC), summing to 12 min.", "BoltzTraP2, band interpolation and Boltzmann transport (8 atoms, 11 bands, 3,611 irreducible k-points): 2.8 min on 4 vCPUs (AMD EPYC).", "BoltzTraP2, band interpolation and search for valleys (8 atoms, 11 bands, 770 irreducible k-points): 35 s on 4 vCPUs (AMD EPYC).", "Together these used 7.4 vCPU-hours."]}}